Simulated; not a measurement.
{"reaction": "AsH2(SH) → AsH + H2S", "what": "Reductive elimination of H–SH from (sulfanyl)arsine, in the gas", "ligands": {"SH": "sulfanyl"}, "about": "Each species is calculated as one uncharged molecule in vacuum, in its lowest form found, whatever its form in a real solid, liquid or vapour. Molecules are chosen to fill series, and some have never been made.", "series": ["Reductive elimination of H–SH from MH2(SH), in the gas", "Reductive elimination of H–X from AsH2X, in the gas"], "method": {"program": "The DFT code, in Gaussian basis sets, with all electrons and scalar relativity (X2C).", "structures": "Shapes, conformers and spins were searched with the learned potential OrbMol-v2. The lowest few of each spin were then relaxed in PBE0-D3(BJ), which also gave the harmonic vibrations. That used x2c-TZVPPall on C and H, and the energies' basis on other atoms.", "energies": "Single points on those structures, each with a search for lower electronic states, in x2c-TZVPPall (quadruple zeta from K on) with added diffuse functions, and with no counterpoise correction. Open shells are unrestricted, and so is a singlet where that lowers it. Each species has the spin that is lowest in ωB97M-V, which is the main method. ωB97M(2) is a double hybrid.", "CCSD(T)": "On restricted Hartree–Fock orbitals, in x2c-TZVPPall, plus MP2's change on going to x2c-QZVPPall with added diffuse functions. Hf to Hg instead have cc-pwCVTZ-PP and cc-pwCVQZ-PP, with core potentials. The valence is correlated, with any shells just under it, and the rest is frozen. It isn't extrapolated to a complete basis.", "thermal_terms": "An ideal gas at 1 bar, of rigid rotors with PBE0-D3(BJ)'s unscaled harmonic vibrations. The entropy of modes under about 100 cm⁻¹ is damped by Grimme's formula. Only one conformer counts, so entropies and free energies of floppy molecules are rough. All the methods share these terms, and the spin–orbit shift.", "charges_and_bond_orders": "Intrinsic charges and spin populations come from the DFT code's own form of intrinsic atomic orbitals, and bond orders are Wiberg–Mayer indices in similar orbitals.", "spin_orbit_coupling": "Only degenerate radicals' first-order lowering is counted, from their PBE0 orbitals, or for a free atom from the DFT code's built-in PBE atom."}, "check_against_measurements": "This reaction counts as unchecked, as the check had too few cases like it. On 16 measured enthalpies of reductive elimination (of H2, CH4, SiH4 or a halogen, mostly from groups 13 and 14), ωB97M-V is off by a mean of 11 kJ/mol (3.7%), and passes the marks that were set beforehand.", "check_of_the_search": "Of 139 random reactions that were searched again, with 2.5 times the effort and other random starts, 0 of 263 species and 2 of 32 saddles came out over 4 kJ/mol lower. The largest fall in a barrier was 41 kJ/mol (13%). The reaction enthalpies moved by a mean of 0.1 kJ/mol (0.04%). That leaves out 1 whose repeat hadn't ended.", "products_less_reactants": {"enthalpy_at_298_K_kJ_per_mol": {"ωB97M-V": 159.9, "PBE0-D3(BJ)": 170.1, "r²SCAN-D4": 166.4, "ωB97M(2)": 166.2, "CCSD(T)": 157.1}, "agreement": "The 5 values agree on its sign. They span 13 kJ/mol, or 8% of ωB97M-V's.", "its_parts_kJ_per_mol": {"ωB97M-V electronic energy": 167.4, "spin–orbit shift": -0.7, "PBE0-D3(BJ) zero-point energy": -12.7, "heating to 298 K": 6.0}, "PBE0-D3(BJ)_entropy_at_298_K_J_per_mol_K": 132, "ωB97M-V_Gibbs_energy_at_1_bar_kJ_per_mol": {"298 K": 121, "500 K": 94, "700 K": 67}, "D3(BJ)_dispersion's_part_of_PBE0's_value_kJ_per_mol": 5.6}, "barrier": {"path": "One step, in the reactant's spin, in which a hydrogen moves from the centre to the ligand, which leaves. No other mechanism was searched, and one may be faster. No saddle in the product's spin was searched, nor the crossing to it, so the real rate may be higher or lower by powers of ten.", "search": "It's the lowest found in 16 tries with the learned potential OrbMol-v2, refined in PBE0-D3(BJ). It was followed downhill to both sides in PBE0-D3(BJ) too.", "check_against_measurements": "This reaction counts as unchecked, as the check had too few cases like it. A check on 9 measured activation energies (of β-hydride elimination from alkyls of B, Al and Ga, and of the decay of SiH4, Si2H6 and GeH4) missed its marks, as only 5 gave a saddle in PBE0. With ωB97M-V added for such saddles, 9 of the same cases give one, and ωB97M-V is off by a mean of 10 kJ/mol (6.3%), and most on Si2H6, whose saddle lies under its products. Its changes between like molecules are 83% off, and too few are clear for a verdict.", "notes": ["The saddle is a singlet, and leads to products of that spin or to their complex. Reaching the triplet product needs a change of spin, and a saddle in that spin may lie lower."], "from_the_separate_reactants_to_the_saddle_without_tunnelling": {"enthalpy_at_298_K_kJ_per_mol": {"ωB97M-V": 196.8, "PBE0-D3(BJ)": 194.8, "r²SCAN-D4": 195.3, "ωB97M(2)": 200.0, "CCSD(T)": 198.3}, "agreement": "The 5 values agree on its sign. They span 5 kJ/mol, or 3% of ωB97M-V's.", "its_parts_kJ_per_mol": {"ωB97M-V electronic energy": 201.8, "spin–orbit shift": 0.0, "PBE0-D3(BJ) zero-point energy": -5.0, "heating to 298 K": 0.0}, "PBE0-D3(BJ)_entropy_at_298_K_J_per_mol_K": 6, "ωB97M-V_Gibbs_energy_at_1_bar_kJ_per_mol": {"298 K": 195, "500 K": 194, "700 K": 193}, "D3(BJ)_dispersion's_part_of_PBE0's_value_kJ_per_mol": -0.3}, "saddle_in_PBE0-D3(BJ)": {"imaginary_wavenumber_cm⁻¹": 583, "breaking": [{"bond": "As–H", "length_Å": 2.123, "order": 0.18}, {"bond": "As–S", "length_Å": 2.435, "order": 0.8}], "forming": [{"bond": "S–H", "length_Å": 1.397, "order": 0.79}], "moving_hydrogen's_intrinsic_charge_e": 0.16, "centre's_intrinsic_charge_e": -0.28, "atoms_Å": "As 0.000 0.000 0.000; H 0.535 0.015 -1.430; H -0.373 1.862 -0.949; S -1.717 1.486 -0.879; H -1.853 2.305 0.180"}}, "rates": {"method": "Transition-state theory for this one path, with no tunnelling or recrossing. It's capped where the step or its reverse would outrun the collisions of hard spheres 5 Å across. No saddle in the product's spin was searched, nor the crossing to it, so the real rate may be higher or lower by powers of ten. It's the forward rate alone, in the high-pressure limit, so a small molecule at a reactor's pressure can be far slower, and a surface far faster. The rates aren't checked against measurements, and an error of 10 kJ/mol changes one 8-fold at 300 °C. The methods share their entropies, whose error can be tenfold too, and isn't in the spread.", "200 °C": {"log10_of_the_rate_per_s": {"ωB97M-V": -8.4, "PBE0-D3(BJ)": -8.2, "r²SCAN-D4": -8.2, "ωB97M(2)": -8.8, "CCSD(T)": -8.6}, "spread_across_methods_in_powers_of_ten": 0.6, "in_ωB97M-V": {"set_by": "the saddle", "ΔH_kJ_per_mol": 196, "log10_of_the_prefactor_of_exp(−ΔH/RT)_per_s": 13.2}}, "300 °C": {"log10_of_the_rate_per_s": {"ωB97M-V": -4.6, "PBE0-D3(BJ)": -4.4, "r²SCAN-D4": -4.4, "ωB97M(2)": -4.9, "CCSD(T)": -4.7}, "spread_across_methods_in_powers_of_ten": 0.5, "in_ωB97M-V": {"set_by": "the saddle", "ΔH_kJ_per_mol": 196, "log10_of_the_prefactor_of_exp(−ΔH/RT)_per_s": 13.3}}, "400 °C": {"log10_of_the_rate_per_s": {"ωB97M-V": -1.8, "PBE0-D3(BJ)": -1.7, "r²SCAN-D4": -1.7, "ωB97M(2)": -2.1, "CCSD(T)": -2.0}, "spread_across_methods_in_powers_of_ten": 0.4, "in_ωB97M-V": {"set_by": "the saddle", "ΔH_kJ_per_mol": 195, "log10_of_the_prefactor_of_exp(−ΔH/RT)_per_s": 13.3}}}, "species": [{"species": "AsH2(SH)", "name": "(sulfanyl)arsine", "formula": "H3AsS", "spin": "singlet", "starts_relaxed": {"by the learned potential": 24, "by DFT, until clearly higher": 4}, "in_PBE0-D3(BJ)": {"bonds_to_the_centre": [{"ligand": "H", "count": 2, "distances_Å": {"As–H": 1.52}, "bond_order": 0.97, "relaxed_force_constant_N_per_m": 277, "ligand's_intrinsic_charge_e": -0.01}, {"ligand": "SH", "count": 1, "distances_Å": {"As–S": 2.244}, "bond_order": 1.0, "relaxed_force_constant_N_per_m": 206, "ligand's_intrinsic_charge_e": -0.16}], "angles_degrees": {"H–As–H": [91], "H–As–S": [95]}, "centre's_charge_e": {"intrinsic": 0.19, "Bader": 0.84}, "dipole_moment_D": 1.04, "highest_filled_level_eV": -7.33, "orbital_gap_eV": 6.34, "zero_point_energy_kJ_per_mol": 65.5, "entropy_at_298_K_J_per_mol_K": 282, "strongest_harmonic_infrared_bands_[cm⁻¹,km/mol]": [[161, 11], [392, 16], [672, 8], [1014, 19], [2189, 168]], "atoms_Å": "As 0.000 0.000 0.000; H 0.077 -1.021 -1.123; H 0.884 0.969 -0.769; S -1.938 0.908 -0.678; H -2.455 0.923 0.559"}}, {"species": "AsH", "name": "arsenic monohydride", "formula": "HAs", "spin": "triplet", "⟨S²⟩_in_ωB97M-V": 2.004, "spins_tried": ["singlet", "triplet"], "starts_relaxed": {"by the learned potential": 18, "by DFT, until clearly higher": 2}, "in_PBE0-D3(BJ)": {"bonds_to_the_centre": [{"ligand": "H", "count": 1, "distances_Å": {"As–H": 1.528}, "bond_order": 1.0, "relaxed_force_constant_N_per_m": 274, "ligand's_intrinsic_charge_e": -0.01}], "centre's_charge_e": {"intrinsic": 0.01, "Bader": 0.28}, "centre's_intrinsic_spin_population": 2.05, "dipole_moment_D": 0.14, "highest_filled_level_eV": -6.99, "orbital_gap_eV": 4.14, "zero_point_energy_kJ_per_mol": 12.9, "entropy_at_298_K_J_per_mol_K": 208, "strongest_harmonic_infrared_bands_[cm⁻¹,km/mol]": [[2162, 119]], "atoms_Å": "As 0.000 0.000 0.000; H -1.428 -0.419 0.349"}}, {"species": "H2S", "name": "hydrogen sulfide", "formula": "H2S", "smiles": "S", "spin": "singlet"}], "run_times": ["search over shapes, conformers and spins, with the learned potential OrbMol-v2, 3 runs (2 to 5 atoms): 13 to 34 s each on 4 vCPUs (AMD EPYC).", "PBE0-D3(BJ) relaxations and vibrations, in the DFT code, 3 runs (2 to 5 atoms): 8 to 84 s each on 4 vCPUs (AMD EPYC).", "single points in four functionals, with PBE0's charges and bond orders, in the DFT code, 4 runs (2 to 5 atoms): 10 to 49 s each on 4 vCPUs (AMD EPYC).", "CCSD(T) in a triple-zeta basis, and MP2 in a quadruple-zeta one, in the DFT code, 4 runs (2 to 5 atoms): 4 to 17 s each on 4 vCPUs (AMD EPYC).", "search for the saddle point, with the learned potential OrbMol-v2 (5 atoms): 78 s on 4 vCPUs (AMD EPYC).", "PBE0-D3(BJ) saddle search and vibrations, in the DFT code (5 atoms): 114 s on 4 vCPUs (AMD EPYC)."]}